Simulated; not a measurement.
{"property": "adsorption energy", "adsorbate": "GaI3", "adsorbate_name": "gallium triiodide", "adsorbate_formula": "GaI3", "surface": "α-cristobalite SiO₂(101) with 4.9 single silanols per nm²", "series": ["Adsorption of compounds of Ga on α-cristobalite SiO₂(101) with 4.9 single silanols per nm², changing the ligands", "Adsorption of the compounds MI3 on α-cristobalite SiO₂(101) with 4.9 single silanols per nm², changing the central atom M", "Adsorption of GaI3 on the metals, nitrides and oxides that meet in selective deposition, changing the surface"], "definition": "The energy of the slab with one adsorbate, less those of the relaxed clean slab and the free adsorbate, so that a negative one means binding. It has no zero-point, thermal or spin–orbit term.", "method": "Plane-wave PAW DFT, with a dipole correction and Gaussian smearing of 0.01 eV, extrapolated to none. r²SCAN+rVV10 relaxed the slabs at a cutoff of 570 eV with the Γ point. rev-vdW-DF2, RPBE-D3, HSE06-D3 and ωB97M-V are self-consistent single points on those structures, at 510 eV (570 for ωB97M-V). D3 is the dftd3 library's, with zero damping for RPBE and Becke–Johnson damping for HSE06. The free adsorbate is in a box, at Γ. The DFT code's cutoffs are the middle of a smooth edge, and its single points have its search for lower electronic states. The slab's runs have no spin, and that with the adsorbate was tested for a magnetic state.", "slab": "The slab was cut from the bulk crystal, with two sheets of tetrahedra. Its lowest layers are held at the bulk's places, and their cut bonds are capped with H. Its top was annealed with the learned potential PET-MAD-S 1.6, and r²SCAN+rVV10 then chose among several forms. Its cell has 64 O, 32 Si and 16 H, and one adsorbate on one side, which is 0.61 per nm².", "search": "The learned potential PET-MAD with D3 and another learned potential proposed poses from 208 starts and 48 further moves. DFT took a few steps in 10 trials, and went on to relax 4. The search was for the whole molecule, and didn't look for its reactions, whose products may lie much lower. Starts were put in contact, so a barrier may lie between the gas and a structure here.", "known_errors": "Against 14 measured energies of small molecules on hydroxylated silica, r²SCAN+rVV10 failed our check. It missed them by 0.51 eV on average (95% of their mean), mostly binding too strongly, and changes between like cases by 0.30 eV (326%). The other methods' errors in the energies were 83% in rev-vdW-DF2, 78% in RPBE-D3, 101% in HSE06-D3 and 93% in ωB97M-V. All but one of those cases set a powder against the best site of a small patch of glass, which has deep hollows and strained Si. They leave out additions across a Si–O bond, by a rule made after the first results. On quartz, the one crystal, r²SCAN+rVV10's error was 5%. None of those adsorbates had Ga or I. In 76 adsorptions of molecules on silicon and, less often, its oxide and nitride, mostly weak ones, the mean differences from our values corrected to CCSD(T) were 8% (0.05 eV) for r²SCAN+rVV10, 10% for rev-vdW-DF2, 12% for ωB97M-V, 15% for RPBE-D3 and 17% for HSE06-D3. In 70 random cases, two searches that were at least as thorough as this one differed by over 0.05 eV in five (by up to 1.2 eV, or about 50%), and in a sixth only one of them found a minimum with the molecule whole. So a lower structure is missed in a few per cent or more. In 25 cases, 1.3 to 2 times the area moved the energy by 0.02 eV on average (1%), and 0.19 at most. In 27 cases on nine crystalline faces, a slab half as thick again moved it by 0.01 eV on average (1%) and 0.08 at most, but on rutile TiO₂(110) the thickness moved it by up to 0.3 eV (12%).", "notes": ["The energies count from a single molecule, but its vapour can be largely dimers or larger clusters, from which it would bind less strongly."], "adsorption_energy_eV": {"r²SCAN+rVV10": -1.16, "rev-vdW-DF2": -0.95, "RPBE-D3": -0.86, "HSE06-D3": -1.34, "ωB97M-V": -1.19}, "agreement": "The 5 functionals agree on the sign. They span 0.48 eV, or 41% of r²SCAN+rVV10's value.", "log10_of_the_desorption_rate_per_s": {"about": "Only an estimate, which takes the binding energy for the barrier. Its prefactor of 1e16 per second is assumed, and could be off by two or three powers of ten. Each 0.1 eV of error in the energy is about another, and r²SCAN+rVV10 mostly binds too strongly, so the true rate is probably higher, and may lie outside the range. A reaction may come first.", "150 °C": {"r²SCAN+rVV10": 2, "range_over_the_functionals": [0, 6]}, "300 °C": {"r²SCAN+rVV10": 6, "range_over_the_functionals": [4, 8]}}, "in_r²SCAN+rVV10": {"geometry": {"about": "A bond here is a distance within 0.4 Å of the sum of two covalent radii, or 0.3 Å with H.", "binding": "Its Ga is bonded to 1 O of the surface. It accepts 2 hydrogen bonds.", "bonds_to_the_surface": {"adsorbate Ga (which had bonds to 3 I) to surface O (which had bonds to 1 H and 1 Si)": {"ang": [2.02], "bond_index_ICOBI": [0.37]}}, "hydrogen_bonds_ang": [{"surface O–H···I": 2.71}, {"surface O–H···I": 2.77}], "height_of_its_lowest_I_over_the_outermost_O_ang": 1.85, "its_most_changed_bonds_free_and_adsorbed_ang": {"Ga–I": [[2.46, 2.548], [2.461, 2.511], [2.461, 2.481]]}, "angles_free_and_adsorbed_deg": {"at its bonded Ga": [[119.8, 120.0, 120.2], [115.8, 116.6, 118.2]]}, "largest_move_in_the_slab_but_for_H_ang": {"O": 0.4}, "shortest_distance_to_its_periodic_images_ang": 8.95}, "parts_of_the_energy_eV": {"straining_the_slab": 0.39, "straining_the_adsorbate": 0.22, "joining_the_two_in_those_shapes": -1.77}, "rVV10's_term_within_the_whole_eV": -0.35, "bader_charges_e": {"net_on_the_adsorbate's_atoms": 0.01, "at_its_closest_bonds_before_and_after": {"adsorbate Ga (which had bonds to 3 I)": [1.03, 1.23], "surface O (which had bonds to 1 H and 1 Si)": [-1.45, -1.46]}}, "dipole_of_the_free_adsorbate_debye": 0.01, "shift_of_the_vacuum_level_on_adsorption_eV": 0.32, "vibrations": {"about": "Harmonic and unscaled. The slab is fixed but for atoms bonded to the adsorbate (unless 6.5 or more times as heavy as their partner), so some modes are partly the slab's. The zero-point change is with all of it fixed. The adsorbed list has only modes with over 12% of their kinetic energy on the adsorbate, so it may lack the Ga–O stretching against the surface, in which mostly the slab's lighter atom moves. Modes against the surface are rough, and those under 100 cm⁻¹ aren't listed.", "free_per_cm": [286, 285, 159], "adsorbed_per_cm": [276, 259, 246, 182, 135], "change_of_zero_point_energy_on_adsorption_eV": 0.02}, "other_relaxed_structures": [{"binding": "No atom of it is within bonding distance of the surface. It accepts 1 hydrogen bond.", "energy_from_the_same_zero_eV": -0.64}], "structure": {"about": "In Å, from the slab's nearest atom, with z along the outward normal.", "cell_ang": [[12.857, 0.0, 0.0], [-2.052, 12.692, 0.0], [0.0, 0.0, 29.0]], "adsorbate": ["Ga -0.10 0.39 1.97", "I 2.22 -0.02 2.74", "I -0.95 2.75 1.95", "I -1.79 -1.42 2.56"], "nearest_atoms_of_the_slab": ["O 0.00 0.00 0.00", "H 0.03 -0.97 -0.15", "H -3.34 -0.51 0.52", "H -3.38 2.97 0.62", "H -0.31 -3.24 0.45", "Si 0.16 0.91 -1.40", "O -3.59 0.01 -0.25", "O -4.02 3.52 0.16", "O 0.04 -2.91 -0.38", "O -1.20 1.73 -1.67", "O 1.40 1.91 -1.25"]}}, "orbital_levels_from_the_vacuum_eV": {"about": "A thin slab's edges differ from a thick crystal's, and may be those of either face. An empty level within 1.2 eV of the vacuum is left out.", "r²SCAN+rVV10": {"clean_slab_over_the_whole_zone": {"highest_filled": -8.31, "lowest_empty": -1.59}, "free_adsorbate": {"highest_filled": -6.93, "lowest_empty": -3.19}, "with_the_adsorbate_on_the_mesh": {"highest_filled": -6.9, "lowest_empty": -2.95, "shares_of_those_on_the_adsorbate": [0.96, 0.91]}}, "HSE06": {"clean_slab_over_the_whole_zone": {"highest_filled": -9.17, "lowest_empty": -1.4}, "free_adsorbate": {"highest_filled": -7.4, "lowest_empty": -2.97}, "with_the_adsorbate_on_the_mesh": {"highest_filled": -7.33, "lowest_empty": -2.7, "shares_of_those_on_the_adsorbate": [0.97, 0.9]}}}, "runs_below": "They are those on the slab with its adsorbate, and any that ran out of memory. The references' had like inputs, and are left out with their warnings. The first steps were stopped after six on purpose, which the DFT code can call a failure.", "run_times": ["relaxations with a learned potential, and not DFT (116 atoms): 37 s on one shared H100.", "search for poses with the learned potential PET-MAD-S 1.6.0 and D3 (116 atoms): 1,740 s on 16 vCPUs (AMD EPYC).", "r²SCAN+rVV10 first steps from several poses in the DFT code, 3 runs (116 atoms): 243 to 479 s each on 8 vCPUs (AMD EPYC, Intel Xeon).", "r²SCAN+rVV10 relaxation, 2 runs (116 atoms): 46 to 180 s each on 8 vCPUs (AMD EPYC).", "r²SCAN+rVV10 forces at displaced structures, for vibrations, in the DFT code (116 atoms): 988 s on 8 vCPUs (AMD EPYC).", "r²SCAN+rVV10 single point, 3 runs (116 atoms): 170 to 247 s each on 8 vCPUs (AMD EPYC, Intel Xeon).", "rev-vdW-DF2 and RPBE single points (116 atoms): 64 s on 8 vCPUs (Intel Xeon).", "HSE06 single point (116 atoms): 14 s on one H200.", "ωB97M-V single point (116 atoms): 24 s on one H200."]}